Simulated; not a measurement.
{"formula": "BiCu3Cr4O12", "space_group": "Im-3", "property": "band gap", "method": {"name": "HSE06, without phonons or spin–orbit coupling, but for the values that name the coupling", "program": "dft", "known_error": "In our tests on 44 magnetic insulators of 3d metals, HSE06 missed the measured gap, mostly an edge of absorption, by 0.7 eV on average, and was usually too wide."}, "notes": ["Whether the gap is direct is judged in the zone of the magnetic cell, which is twice as large as the crystal's primitive cell and folds its bands.", "That is with the moments along c, and is only an estimate, since a magnet's band edges may be other states in the two methods.", "The remaining notes are on the crystal's structure and ground state.", "r²SCAN binds monovalent Cu in oxides too weakly against divalent Cu and the metal, by about 0.1 eV for each Cu atom in our test against measurement. So it makes Cu₂O unstable against CuO and Cu, though the real one is stable.", "r²SCAN+U can choose the wrong magnetic order, or give one to a crystal that really has none."], "caution": "The crystal's structure or ground state is in some doubt; see the notes after the results.", "values": {"band_gap_eV": 1.59, "gap_type": "direct", "least_direct_gap_eV": 1.59, "band_gap_with_spin_orbit_eV": 1.56, "sizes_of_the_largest_moments_within_atomic_spheres_μB": {"Cr": 2.34}}, "structure": {"cell": {"a": 7.304}, "sites": [["Bi", "2a", 0, 0, 0], ["Cu", "6b", 0, 0.5, 0.5], ["Cr", "8c", 0.25, 0.25, 0.25], ["O", "24g", 0, 0.1725, 0.3105]], "relaxed_in": "r²SCAN+U (U = 1 eV on Cr)", "starting_structure": "a calculated one from the Alexandria database"}, "ground_state": {"method": "r²SCAN+U", "program": "dft", "energy_above_hull_meV_per_atom": 1, "band_gap_eV": 0.62, "band_gap_with_spin_orbit_eV": 0.6, "magnetic_order": "antiferromagnetic"}, "notes_on_the_results": {"notes": ["The gap with spin–orbit coupling is HSE06's, less the 0.03 eV that the coupling takes from the gap in r²SCAN+U on this structure.", "The coupling changes the ground state's gap by at most a third, and on average narrows its direct gaps by under a third of the least one, so the bands are taken not to be inverted by it.", "The remaining notes are on the crystal's structure and ground state.", "The ground state's band edges weren't searched for again with spin–orbit coupling, so its gap with that may be too wide."]}, "run_times": {"this_property": ["HSE06 single point with band energies (40 atoms, 3×3×3 k-mesh, bands at 4 k-points, spin-polarised): 64 s on 32 vCPUs (AMD EPYC)."]}}